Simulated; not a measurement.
{"title": "On bare monoclinic HfO₂(-111), Ga(CH₃)₃ converts the oxide: one Hf atom leaves with CH₃ ligands, and the rest of the reagent stays", "sort": "conversion", "process": "A model of a step in thermal atomic layer etching. Materials and reagents are varied systematically, so this pair needn't be a known or workable etch.", "surface": "bare monoclinic HfO₂(-111). The reacting atom is one of the top Hf atoms, chosen for its low coordination. It starts with 6 O as neighbours.", "notation": "Each energy is that of its equation's right side less the left, so it's negative where energy is released. What isn't in square brackets is a gas.", "series": [{"series": "On oxides, Ga(CH₃)₃ converts the oxide: a metal atom leaves with CH₃ ligands, and the rest of the reagent stays", "what_changes": "the surface", "here": "bare monoclinic HfO₂(-111)"}, {"series": "On bare monoclinic HfO₂(-111), a reagent converts the oxide: one Hf atom leaves with CH₃ ligands, and the rest of the reagent stays", "what_changes": "the reagent", "here": "Ga(CH₃)₃"}, {"series": "On bare monoclinic HfO₂(-111), M(CH₃)₃ converts the oxide: one Hf atom leaves with CH₃ ligands, and the rest of the reagent stays", "what_changes": "the central atom M", "here": "Ga"}], "method": {"slab": "The slab was cut from the bulk crystal, with 3 trilayers, of which the lowest is held. Its back is bare and relaxed. For this record DFT relaxed all but the 36 held atoms of the slab's 108 (Hf₃₆O₇₂), in a periodic cell of 11.87 by 12.09 Å at 114° (1.31 nm²) that is 27.5 Å high.", "dft": "Plane-wave PAW DFT in our DFT code, with a cutoff of 570 eV (around which the plane waves fade out), the Γ point alone, Gaussian smearing of 0.02 eV and a dipole correction. Each gas is one molecule in a box, at the same cutoff. Structures were converged on r²SCAN+rVV10's own forces, to 0.03 eV/Å unless a doubt says otherwise, by our optimiser, in which a learned potential only chooses the next point. Each energy is then a single point with a search for lower electronic states, magnetic ones included. The values in HSE06-D3(BJ), rev-vdW-DF2, RPBE and ωB97M-V are such single points on r²SCAN+rVV10's structures, and not those methods' own minima or saddles. RPBE has no dispersion term, so can put a state that dispersion binds, as it does a large adsorbed molecule, far too high.", "search": "Each changed surface was searched with the potential PET-MAD-S 1.6, learned from r²SCAN without spin, with D3(BJ) added, in 576 relaxations from random starts, short hot dynamics, ligands placed anew and hops of anions. Only forms in which every ligand is whole and bonded to some metal atom or the new centre, and no other metal atom has moved by over 1.6 Å, were counted. Those counts include a deeper search, from new starts and with more moves of anions, for the surface with 2 Ga in place of its Hf atom, and 2 CH₃ adsorbed. Molecules' shapes and spins were searched with the learned potential OrbMol-v2. DFT relaxed the lowest one or few of each, and its own lowest is given. A lower form may exist."}, "known_errors": ["This sort of step hasn't been checked against measurements on surfaces.", "A search with twice the effort and another seed led DFT to a form of one of the changed surfaces over 0.1 eV lower in 11 of 46 repeated cases (by up to 1.33 eV). Those repeats were made without any deeper search. On halides, slabs with 1.5 to 2.1 times the atoms changed 12 cases' energies by 0.076 eV on average (2.1% of their mean size), and by at most 0.22. VASP, on the same structures and where it found the same total moments, changed 26 cases' energies by 0.035 eV on average (1.3% of their mean size), and by at most 0.18. A finer k-mesh changed 24 cases' energies by 0.007 eV on average (0.2% of their mean size), and by at most 0.08.", "With two or more ligands on the atom, one search alone can miss a far lower form. ", "Molecules and crystals passed our check of the changes between like cases, against measured or tabulated enthalpies, which include the vibrations that these energies lack. r²SCAN+rVV10's mean errors, with their shares of the enthalpies' mean size, were 0.17 eV (5%) for 19 sublimations of halides, 0.10 eV (9%) for 13 gaseous dimers and adducts, 0.31 eV (33%) for 9 gas reactions that each exchange two to four F for Cl (half of it from InF₃ alone) and 0.33 eV (35%) for 4 reactions that form gaseous acetylacetonates. In the first two groups its values mostly lie above the enthalpies. On r²SCAN+rVV10's structures the four shares were 4, 8, 50 and 52% in HSE06-D3(BJ); 11, 10, 39 and 46% in rev-vdW-DF2; 43, 42, 41 and 53% in RPBE; 4, 5, 35 and 24% in ωB97M-V.", "Energies are electronic ones, extrapolated to no smearing, with no zero-point, thermal or entropy terms and no spin–orbit coupling. They hold for this slab and coverage, and the slab's size wasn't varied for this case.", "These are differences between minima. No barrier was calculated, nor any decomposition of the ligands, and each gas is the one written molecule, though some would condense or form larger ones.", "A conversion counts from the free reagent and the bare surface, so it includes the binding of all that stays. The merely adsorbed reagent may lie far lower, so a negative value doesn't show that the oxide is etched."], "values": [{"quantity": "energy of the conversion", "definition": "[the starting surface] + 2 Ga(CH₃)₃ → [the surface with 2 Ga in place of its Hf atom, and 2 CH₃ adsorbed] + Hf(CH₃)₄", "eV": {"r²SCAN+rVV10": 3.03, "HSE06-D3(BJ)": 3.07, "rev-vdW-DF2": 3.33, "RPBE": 3.99, "ωB97M-V": 3.2}, "agreement": "The 4 methods with dispersion agree on the sign, and span 0.30 eV, or 10% of r²SCAN+rVV10's value. RPBE, without dispersion, has the same sign as r²SCAN+rVV10."}], "states": {"about": "All of these are r²SCAN+rVV10's, unless a key names another method. An atom's number is its place in the cell, and a bonded neighbour is any atom within about 1.3 times the sum of the covalent radii. A slab's gap and edges are those of the whole thin slab at its k-points, surface states and underside included, so they aren't the material's own. Where a molecule has no bound empty level, its LUMO is a state of its box. The dipole is the whole cell's, and is positive where its positive end is on top. Numbers differ from state to state. Positions are those of the reacting atom, its ligands and their bonded neighbours, or of the atoms around a vacancy, with the vacuum along +z.", "each": [{"state": "the starting surface", "formula": "Hf₃₆O₇₂", "bonded_neighbours_Å": {"Hf99": "O106 1.97, O75 1.99, O96 2.11, O78 2.24, O102 2.26, O105 2.26"}, "bonds_that_tie_it_to_the_surface_Å": {"Hf99": [1.97, 1.99, 2.11, 2.24, 2.26, 2.26]}, "bader_charges_e": {"Hf99": 2.69}, "gap_eV": {"r²SCAN+rVV10": 4.56, "HSE06-D3(BJ)": 5.67}, "band_edges_from_the_vacuum_eV": {"r²SCAN+rVV10": {"highest_filled": -6.86, "lowest_empty": -2.3}, "HSE06-D3(BJ)": {"highest_filled": -7.54, "lowest_empty": -1.87}}, "dipole_e_Å": 0.0, "positions_Å": "O75 -0.26 2.71 12.28; O78 -3.05 3.57 12.62; O96 0.09 5.15 13.83; Hf99 -1.19 3.47 13.87; O102 -2.40 1.60 14.22; O105 -2.34 5.36 14.33; O106 0.33 2.60 14.77"}, {"state": "Ga(CH₃)₃", "formula": "GaC₃H₉", "bonded_neighbours_Å": {"Ga1": "C2 1.96, C10 1.96, C6 1.96"}, "bader_charges_e": {"Ga1": 1.31, "C10": -0.41}}, {"state": "the surface with 2 Ga in place of its Hf atom, and 2 CH₃ adsorbed", "formula": "Ga₂Hf₃₅C₂H₆O₇₂", "other_starts_relaxed_by_dft_lie_higher_by_eV": [0.0], "bonded_neighbours_Å": {"Ga108": "O96 1.90, O75 1.91, O105 1.93, O78 2.04, O104 2.08", "Ga109": "O105 1.92, O101 1.97, C114 1.96, C110 1.98"}, "bonds_that_tie_it_to_the_surface_Å": {"Ga108": [1.9, 1.91, 1.93, 2.04, 2.08], "Ga109": [1.92, 1.97]}, "ligands'_bonds_to_metal_atoms_Å": ["CH₃: C110–Ga109 1.98", "CH₃: C114–Ga109 1.96"], "bader_charges_e": {"Ga108": 1.97, "Ga109": 1.55, "C110": -0.41, "C114": -0.42, "sum over the ligands": -0.9}, "gap_eV": {"r²SCAN+rVV10": 4.26, "HSE06-D3(BJ)": 5.23}, "band_edges_from_the_vacuum_eV": {"r²SCAN+rVV10": {"highest_filled": -6.57, "lowest_empty": -2.31}, "HSE06-D3(BJ)": {"highest_filled": -7.15, "lowest_empty": -1.92}}, "dipole_e_Å": 0.04, "positions_Å": "O75 -0.18 2.88 12.20; O78 -2.92 3.48 12.72; O96 0.13 5.24 13.80; O101 -2.59 1.28 14.48; O104 -2.28 5.41 14.23; O105 -0.07 2.62 14.67; Ga108 -1.11 3.82 13.57; Ga109 -1.30 1.79 15.88; C110 -0.62 0.05 16.55; H111 -1.03 -0.87 16.11; H112 0.46 -0.01 16.45; H113 -0.87 -0.02 17.61; C114 -2.14 3.17 16.98; H115 -1.44 3.56 17.71; H116 -2.50 4.01 16.38; H117 -2.99 2.75 17.53"}, {"state": "Hf(CH₃)₄", "formula": "HfC₄H₁₂", "bonded_neighbours_Å": {"Hf1": "C10 2.19, C6 2.19, C14 2.19, C2 2.19"}, "bader_charges_e": {"Hf1": 2.28, "C2": -0.54, "C6": -0.54, "C10": -0.54, "C14": -0.54}, "homo_lumo_gap_eV": {"r²SCAN+rVV10": 5.08, "HSE06-D3(BJ)": 6.06}, "positions_Å": "Hf1 8.28 8.61 8.86; C2 7.05 6.81 9.03; H3 7.47 6.09 9.75; H4 6.03 7.04 9.38; H5 6.95 6.29 8.08; C6 7.37 9.99 7.41; H7 7.28 9.53 6.42; H8 6.37 10.30 7.72; H9 7.97 10.90 7.30; C10 8.41 9.60 10.82; H11 7.42 9.87 11.20; H12 8.87 8.95 11.57; H13 9.00 10.52 10.77; C14 10.29 8.07 8.19; H15 10.29 7.67 7.17; H16 10.97 8.93 8.20; H17 10.75 7.30 8.83"}]}, "run_times": ["r²SCAN+rVV10 relaxation in our DFT code, with the learned potential PET-MAD choosing the steps, 3 runs (108 to 117 atoms): 40 to 147 s each on 16 vCPUs (AMD EPYC).", "r²SCAN+rVV10 single point in our DFT code, with a search for lower electronic states, 3 runs (108 to 117 atoms): 88 to 208 s each on 16 vCPUs (AMD EPYC).", "search for low forms with the learned potential PET-MAD and D3(BJ), 3 runs (111 to 117 atoms): 1,664 to 4,996 s each on 16 vCPUs (AMD EPYC, Intel Xeon).", "search for low forms with the learned potential PET-MAD and D3(BJ), 2 runs (108 to 111 atoms): 1,807 to 2,414 s each on 32 vCPUs (AMD EPYC).", "rev-vdW-DF2 single point in our DFT code, with a search for lower electronic states, 2 runs (108 to 117 atoms): 42 to 56 s each on 16 vCPUs (AMD EPYC).", "RPBE single point in our DFT code, with a search for lower electronic states, 2 runs (108 to 117 atoms): 43 to 79 s each on 16 vCPUs (AMD EPYC, Intel Xeon).", "HSE06-D3(BJ) single point in our DFT code, with a search for lower electronic states, 2 runs (108 to 117 atoms): 19 to 20 s each on one H200.", "ωB97M-V single point in our DFT code, with a search for lower electronic states, 2 runs (108 to 117 atoms): 45 to 53 s each on one H200.", "search for a molecule's low forms with the learned potential OrbMol-v2, 2 runs (13 to 17 atoms): 24 to 46 s each on 8 vCPUs (AMD EPYC).", "r²SCAN+rVV10 relaxation of a molecule in our DFT code, with the learned potential OrbMol-v2 choosing the steps, 2 runs (13 to 17 atoms): 18 to 26 s each on 16 vCPUs (AMD EPYC).", "r²SCAN+rVV10 single point of a molecule in our DFT code, with a search for lower electronic states, 2 runs (13 to 17 atoms): 48 to 92 s each on 8 vCPUs (AMD EPYC).", "rev-vdW-DF2 single point of a molecule in our DFT code, with a search for lower electronic states, 2 runs (13 to 17 atoms): 28 to 53 s each on 8 vCPUs (AMD EPYC).", "RPBE single point of a molecule in our DFT code, with a search for lower electronic states, 2 runs (13 to 17 atoms): 14 to 34 s each on 8 vCPUs (AMD EPYC).", "HSE06-D3(BJ) single point of a molecule in our DFT code, with a search for lower electronic states (13 atoms): 14 s on one H200.", "ωB97M-V single point of a molecule in our DFT code, with a search for lower electronic states, 2 runs (13 to 17 atoms): 19 to 21 s each on one H200.", "HSE06-D3(BJ) single point of a molecule in our DFT code, with a search for lower electronic states (17 atoms): 12 s on one H100."]}